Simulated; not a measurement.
{"formula": "K3PaF8", "space_group": "I4/mmm", "property": "refractive index and optical absorption", "method": {"name": "r²SCAN by independent particles, moved to HSE06's gap, without excitons, local fields, phonons or spin–orbit coupling", "program": "dft", "known_error": "In our tests on 54 crystals with direct gaps over 1.2 eV, it missed the refractive index measured below the gap by 3% on average, while Abbe numbers were about a quarter too high, and absorption near the edge was often only half the measured."}, "notes": ["If p, d or f levels of Pa form a band edge, spin–orbit coupling mixes them, which can brighten a weak or forbidden transition, though not one that parity forbids. r²SCAN misplaces the f levels of Pa, so the transitions from or to them are unreliable.", "The onsets share the error of HSE06's gap. In our three tests on gaps that end in an empty f level, HSE06 without spin–orbit coupling lay 0 to 1.1 eV above the measured optical gap.", "Coordinates of k are in the reciprocal axes of the conventional cell.", "The remaining notes are on the crystal's structure and ground state.", "Few compounds of Pa have been made, so a missing competing phase is likelier than usual.", "Where empty 5f levels set the gap, that in r²SCAN can be far narrower than a hybrid functional's, and we haven't tested it against measurement.", "With spin–orbit coupling a gap in r²SCAN is usually too narrow, so it needn't be nearer the real one than the gap without."], "caution": "Some of these results are doubtful; see the notes after them.", "values": {"refractive_index_at_long_wavelengths": 1.47, "electronic_permittivity": 2.17, "refractive_index_at_589_nm": 1.49, "birefringence_at_long_wavelengths": 0.001, "birefringence_at_589_nm": 0.001, "abbe_number": 64, "onset_of_direct_absorption_at_1_per_μm_eV": 6.92, "onset_above_band_gap_eV": 0.17, "onset_of_direct_absorption_at_10_per_μm_eV": 7.0, "direct_absorption_at_589_nm_per_μm": 0, "efficiency_of_an_ideal_solar_cell_0.5_μm_thick_by_direct_absorption_percent": 0.0}, "structure": {"cell": {"a": 5.924, "c": 11.754}, "sites": [["K", "2a", 0, 0, 0], ["K", "4d", 0, 0.5, 0.25], ["Pa", "2b", 0, 0, 0.5], ["F", "16m", 0.2157, 0.2157, 0.3911]], "relaxed_in": "r²SCAN", "starting_structure": "a calculated one from the Alexandria database"}, "ground_state": {"method": "r²SCAN", "program": "dft", "energy_above_hull_meV_per_atom": 0, "magnetic_order": "none"}, "notes_on_the_results": {"notes": ["Every transition is moved up by 1.70 eV, which makes the least direct gap 6.77 eV, as in HSE06. That is also its band gap, to within 0.02 eV.", "The transition across r²SCAN's least direct gap, at the zone-boundary point k = (0, 0, 1), is forbidden or nearly so: its Kane energy 2|p|²/m is under 0.01 eV. The first transition at that point whose mean Kane energy is 1 eV or more lies 0.72 eV higher.", "The polarisations' onsets lie close together: their spread, from where one reaches 1 per μm to where all do, is 0.04 eV.", "Up to 14 eV, the mean ε₂, smoothed by 0.1 eV, has 5 peaks, of which the lowest in energy and the most prominent are 1.7 at 7.1 eV, 3.2 at 7.5 eV, 2.1 at 8.9 eV and 2.5 at 12.5 eV.", "Spin–orbit coupling, which is left out, narrows the least direct gap by 0.20 eV, and may move the onsets by as much."]}, "run_times": {"this_property": ["HSE06 single point with band energies (12 atoms, 32 k-points, bands at 3 k-points): 66 s on 16 vCPUs (Intel Xeon).", "r²SCAN single point with independent-particle optics (12 atoms, 75 k-points, 102 bands, k·p interpolation between the k-points): 46 s on 4 vCPUs (Intel Xeon).", "r²SCAN single point with independent-particle optics (12 atoms, 75 k-points, 1 k-point for the optics, 38 empty bands): 19 s on 4 vCPUs (Intel Xeon).", "Together these used 22 vCPU-minutes."]}}